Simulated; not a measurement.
{"material": "amorphous SiO₂/largely crystalline HfO₂ with an oxide layer of Be", "family": "dipole layers between amorphous silica and largely crystalline hafnia", "design": {"dopant": "Be", "codopant": null, "share": 50}, "added_cations_1e14_per_cm2": {"Be": 7.26}, "method": "Learned potentials made this structure. NEP89 quenched the two films, and PET-MAD relaxed them, and then, with every mass set to 25 u, melted the middle of the stack at 5000 K, held it at 3200 K for 4.5 ps, cooled it to 1400 K in 9 ps and then to 100 K, and relaxed it. r²SCAN at 500 eV (PAW, Γ point, dipole correction) then relaxed it for up to 12 steps, towards 0.12 eV/Å. Atoms tagged 0 stayed where the potentials put them, and those tagged 2 moved as one body. The undoped stacks' and crystalline oxides' values were calculated beforehand in the DFT code, with the same PAW files. A threshold shift is the vacuum step of a blank, which is the same stack with a layer of HfO₂, less this stack's.", "check_against_measurements": "This method missed its check: for six elements, differences between mean shifts were 0.32 V off, where 0.25 was allowed and predicting no change gives 0.44. That supports a large change's direction, and not its size. The other quantities are unchecked. No measured shift was compared for Be.", "limits": "There is no silicon channel, gate metal or fixed charge, and the layer was put at the interface by hand. The potentials have no explicit long-range electrostatics. PET-MAD's energies favour large dipoles more than r²SCAN's do, so it probably exaggerates differences between layers. The slab's free faces can set its gap. The melt's height is fixed by an assumed volume for each oxide, which the added thickness mostly repeats.", "note": "This is one small glass. Its step scatters from glass to glass by 0.6 to 1.2 V, depending on the layer, so only the mean of many is a prediction. A state's shares are as the DFT code divides it among the atoms, and another division would give other shares.", "zero_of_the_shifts": "The blank only adds HfO₂ to HfO₂, which should shift nothing, yet its vacuum step lies 0.26 ± 0.05 V from that of the stack with no layer, for an unknown cause. So the zero of these shifts is unsure by about that much, and those from the blank were mostly more negative than the measured ones.", "threshold_shift_of_all_cells_V": {"mean": 0.151, "standard_error": 0.078, "cells": 127, "mean_from_the_stack_with_no_layer": 0.411}, "r2SCAN": {"vacuum_step_hafnia_less_silica_eV": -1.634, "slab_gap_eV": 3.66, "highest_filled_state_shares": {"O": 0.94, "Si": 0.02, "Hf": 0.0, "Be": 0.03}, "lowest_empty_state_shares": {"O": 0.39, "Si": 0.0, "Hf": 0.61, "Be": 0.0}, "threshold_shift_V": 0.339, "largest_force_left_eV_per_angstrom": 0.066, "dopants": {"Be": {"effective_coordination_number": 3.09, "oxygen_bond_angstrom": 1.578, "share_of_its_oxygens_on_Si": 0.45, "share_of_its_oxygens_on_Hf": 0.68}}, "Si_O_Si_bridges": 41, "oxygens_on_one_Si": 14, "O_O_bonds": 0}, "structure_from_the_learned_potentials": {"cell_angstrom": [10.5, 10.5, 28.0], "elements": "O O Si O O O O Si O O O Si O O O Si O Si Si O O O O O O O Si O Si Si O O O Si O O Si O Si O Si O O O O Si O O Si O Si O O O O Si O O Si O O Si Si O O Si Si O Si Si O O O O Hf O O O O O O O O O Hf Hf O Hf Hf O O Hf O Hf O O O Hf O Hf Hf O O O O O O Hf Hf O O O Hf Hf O O Hf O Hf O O Hf O O O Hf O O O O Hf Hf O Hf O O O Hf O O O O Hf Hf Be O Be Be O Be Be Be O Be O O O O O Be", "tags": "1000100110000110010010110010011010101111100110011111001110000100111100112212111222122212111221121121212122212211121212112222122111122211211121211111111111111111", "positions_angstrom": [[6.496, 9.046, 10.1], [10.329, 9.98, 5.647], [3.38, 1.358, 6.35], [6.757, 5.049, 8.544], [0.633, 9.255, 10.194], [6.169, 8.656, 5.847], [4.841, 9.188, 8.029], [3.81, 7.166, 10.694], [5.39, 6.285, 14.338], [3.032, 5.545, 5.422], [8.821, 7.913, 5.723], [7.364, 7.682, 6.39], [7.902, 3.769, 6.575], [8.56, 7.545, 10.39], [3.427, 2.067, 10.688], [0.332, 0.782, 6.466], [10.494, 8.426, 7.755], [4.26, 2.053, 9.32], [10.331, 9.633, 8.845], [9.469, 2.91, 8.571], [8.878, 4.719, 10.386], [4.723, 3.605, 9.171], [4.657, 6.221, 9.675], [5.287, 0.782, 9.559], [10.488, 4.592, 6.867], [1.016, 7.548, 5.456], [10.063, 3.741, 9.887], [3.54, 8.05, 6.084], [9.413, 3.357, 7.011], [8.09, 9.406, 14.25], [9.563, 6.73, 15.478], [0.295, 0.471, 8.069], [0.051, 2.993, 11.26], [10.304, 8.426, 6.125], [4.144, 8.799, 13.779], [1.853, 0.997, 6.03], [1.219, 8.137, 11.22], [8.405, 8.668, 12.836], [4.238, 1.98, 12.114], [8.473, 3.56, 12.699], [10.115, 3.281, 12.841], [9.912, 2.078, 6.143], [6.963, 6.157, 6.087], [6.383, 4.669, 11.104], [0.829, 4.609, 9.334], [3.625, 4.202, 6.188], [1.872, 6.428, 7.588], [2.209, 7.135, 10.403], [7.824, 8.542, 9.379], [4.08, 8.918, 10.594], [5.615, 4.876, 9.679], [2.101, 8.841, 12.382], [3.558, 1.579, 7.957], [3.666, 2.724, 5.499], [3.634, 3.116, 13.076], [5.145, 9.682, 9.534], [3.81, 0.459, 12.65], [4.324, 0.111, 5.883], [2.386, 6.914, 6.104], [5.187, 4.408, 6.556], [7.48, 7.823, 7.99], [8.911, 7.427, 11.961], [4.714, 9.126, 6.428], [2.556, 3.998, 7.412], [0.041, 7.341, 12.018], [7.902, 4.713, 11.686], [5.358, 6.072, 15.896], [0.323, 4.572, 13.587], [6.7, 4.818, 6.933], [1.29, 4.928, 7.823], [8.172, 6.102, 12.512], [8.765, 9.835, 9.162], [6.318, 5.71, 22.514], [1.068, 8.464, 20.753], [3.215, 3.429, 17.148], [1.059, 5.737, 20.562], [8.036, 9.968, 17.105], [0.861, 7.388, 17.47], [7.502, 2.485, 17.636], [4.572, 8.466, 20.741], [4.57, 0.491, 20.556], [6.318, 0.46, 22.509], [2.065, 7.45, 14.995], [2.815, 5.712, 22.508], [9.82, 9.584, 21.051], [8.066, 1.747, 22.146], [2.659, 4.339, 18.901], [8.066, 6.996, 22.143], [0.93, 0.684, 18.477], [10.03, 1.932, 19.142], [4.811, 7.505, 16.564], [4.568, 1.749, 22.14], [4.566, 3.215, 20.751], [4.359, 0.588, 18.439], [6.385, 4.416, 18.93], [9.817, 8.149, 22.578], [6.078, 9.932, 18.819], [9.802, 8.81, 17.001], [6.315, 8.152, 22.565], [0.78, 5.886, 15.023], [4.567, 7.001, 22.135], [3.157, 6.936, 18.571], [6.315, 2.901, 22.575], [4.915, 2.432, 17.832], [1.063, 3.212, 20.75], [9.815, 5.707, 22.514], [8.073, 8.461, 20.753], [0.478, 0.672, 15.108], [9.813, 4.331, 21.043], [9.814, 2.899, 22.571], [6.09, 7.084, 18.814], [9.756, 5.064, 18.742], [7.815, 5.748, 18.476], [2.814, 4.332, 21.043], [9.943, 9.689, 18.871], [2.821, 8.151, 22.564], [4.048, 0.185, 14.77], [9.821, 0.459, 22.522], [1.194, 5.681, 18.457], [4.296, 9.98, 16.692], [2.815, 2.9, 22.57], [2.82, 9.584, 21.039], [8.073, 0.485, 20.565], [4.569, 5.736, 20.558], [8.386, 7.584, 17.84], [1.066, 1.748, 22.142], [2.822, 0.46, 22.507], [2.595, 1.713, 18.169], [2.833, 9.688, 18.874], [10.139, 1.168, 16.821], [8.468, 1.047, 18.375], [6.318, 4.333, 21.045], [8.064, 3.208, 20.751], [1.064, 6.998, 22.142], [1.511, 4.79, 16.555], [7.418, 8.268, 15.267], [8.065, 5.736, 20.561], [2.778, 8.316, 17.176], [2.996, 2.157, 15.516], [5.855, 1.901, 12.127], [1.063, 0.489, 20.561], [1.201, 9.767, 16.85], [6.324, 9.584, 21.04], [6.558, 8.529, 17.411], [8.019, 6.818, 15.5], [10.418, 1.969, 13.743], [4.603, 6.677, 19.227], [2.415, 8.635, 13.977], [4.17, 6.803, 12.164], [4.041, 2.75, 14.46], [6.362, 1.388, 13.482], [4.652, 7.28, 13.493], [4.517, 4.772, 16.377], [6.251, 3.16, 18.041], [6.986, 5.941, 16.387], [5.28, 1.755, 14.619], [9.621, 9.67, 14.936], [7.212, 0.192, 13.999], [2.124, 10.145, 14.576], [3.594, 9.472, 12.234]]}, "structure_after_r2SCAN": {"cell_angstrom": [10.5, 10.5, 28.0], "elements": "O O Si O O O O Si O O O Si O O O Si O Si Si O O O O O O O Si O Si Si O O O Si O O Si O Si O Si O O O O Si O O Si O Si O O O O Si O O Si O O Si Si O O Si Si O Si Si O O O O Hf O O O O O O O O O Hf Hf O Hf Hf O O Hf O Hf O O O Hf O Hf Hf O O O O O O Hf Hf O O O Hf Hf O O Hf O Hf O O Hf O O O Hf O O O O Hf Hf O Hf O O O Hf O O O O Hf Hf Be O Be Be O Be Be Be O Be O O O O O Be", "tags": "1000100110000110010010110010011010101111100110011111001110000100111100112212111222122212111221121121212122212211121212112222122111122211211121211111111111111111", "positions_angstrom": [[6.451, 9.063, 10.097], [10.329, 9.98, 5.647], [3.38, 1.358, 6.35], [6.757, 5.049, 8.544], [0.61, 9.226, 10.19], [6.169, 8.656, 5.847], [4.841, 9.188, 8.029], [3.741, 7.165, 10.592], [4.999, 6.09, 14.277], [3.032, 5.545, 5.422], [8.821, 7.913, 5.723], [7.364, 7.682, 6.39], [7.902, 3.769, 6.575], [8.454, 7.485, 10.355], [3.292, 2.069, 10.632], [0.332, 0.782, 6.466], [10.494, 8.426, 7.755], [4.224, 2.064, 9.33], [10.331, 9.633, 8.845], [9.469, 2.91, 8.571], [8.846, 4.713, 10.383], [4.723, 3.605, 9.171], [4.606, 6.233, 9.573], [5.233, 0.789, 9.604], [10.488, 4.592, 6.867], [1.016, 7.548, 5.456], [10.041, 3.74, 9.886], [3.54, 8.05, 6.084], [9.413, 3.357, 7.011], [7.734, 9.276, 14.171], [9.132, 6.567, 15.4], [0.295, 0.471, 8.069], [-0.015, 2.957, 11.251], [10.304, 8.426, 6.125], [3.909, 8.699, 13.795], [1.853, 0.997, 6.03], [1.112, 8.043, 11.177], [8.179, 8.614, 12.752], [3.988, 1.937, 12.11], [8.332, 3.475, 12.628], [9.96, 3.189, 12.806], [9.912, 2.078, 6.143], [6.963, 6.157, 6.087], [6.309, 4.674, 11.075], [0.81, 4.609, 9.334], [3.625, 4.202, 6.188], [1.872, 6.428, 7.588], [2.128, 7.066, 10.361], [7.781, 8.554, 9.377], [3.978, 8.911, 10.526], [5.579, 4.898, 9.643], [1.976, 8.715, 12.354], [3.558, 1.579, 7.957], [3.666, 2.724, 5.499], [3.309, 3.015, 13.08], [5.094, 9.692, 9.537], [3.58, 0.382, 12.608], [4.324, 0.111, 5.883], [2.386, 6.914, 6.104], [5.187, 4.408, 6.556], [7.48, 7.823, 7.99], [8.77, 7.374, 11.926], [4.714, 9.126, 6.428], [2.556, 3.998, 7.412], [-0.098, 7.291, 11.976], [7.824, 4.671, 11.647], [4.934, 5.871, 15.828], [0.112, 4.486, 13.586], [6.7, 4.818, 6.933], [1.29, 4.928, 7.823], [8.067, 6.044, 12.504], [8.762, 9.819, 9.18], [5.83, 5.528, 22.426], [0.58, 8.282, 20.666], [2.759, 3.253, 17.095], [0.572, 5.554, 20.475], [7.58, 9.799, 17.002], [0.418, 7.181, 17.304], [7.038, 2.325, 17.538], [4.084, 8.284, 20.654], [4.083, 0.309, 20.469], [5.831, 0.278, 22.422], [1.744, 7.339, 14.958], [2.328, 5.529, 22.42], [9.333, 9.402, 20.964], [7.579, 1.565, 22.059], [2.193, 4.17, 18.835], [7.579, 6.814, 22.056], [0.463, 0.506, 18.401], [9.55, 1.754, 19.068], [4.376, 7.303, 16.489], [4.08, 1.567, 22.053], [4.079, 3.032, 20.664], [3.89, 0.407, 18.372], [5.908, 4.248, 18.836], [9.33, 7.967, 22.491], [5.625, 9.756, 18.752], [9.334, 8.635, 16.901], [5.828, 7.969, 22.478], [0.403, 5.807, 15.026], [4.08, 6.819, 22.048], [2.691, 6.765, 18.477], [5.828, 2.719, 22.488], [4.454, 2.253, 17.801], [0.576, 3.03, 20.663], [9.327, 5.525, 22.426], [7.586, 8.279, 20.666], [0.148, 0.523, 15.068], [9.326, 4.149, 20.956], [9.327, 2.717, 22.484], [5.624, 6.913, 18.74], [9.294, 4.906, 18.659], [7.356, 5.578, 18.386], [2.327, 4.15, 20.956], [9.479, 9.509, 18.776], [2.334, 7.968, 22.477], [3.718, 0.085, 14.733], [9.334, 0.276, 22.435], [0.738, 5.517, 18.376], [3.907, 9.794, 16.637], [2.328, 2.718, 22.483], [2.333, 9.401, 20.952], [7.586, 0.303, 20.478], [4.081, 5.554, 20.471], [7.924, 7.42, 17.76], [0.578, 1.565, 22.055], [2.335, 0.277, 22.42], [2.127, 1.542, 18.092], [2.358, 9.52, 18.789], [9.726, 1.021, 16.745], [8.005, 0.887, 18.27], [5.83, 4.15, 20.958], [7.577, 3.025, 20.664], [0.577, 6.816, 22.055], [1.086, 4.618, 16.502], [7.037, 8.108, 15.137], [7.578, 5.553, 20.474], [2.339, 8.145, 17.064], [2.599, 1.992, 15.453], [5.6, 1.904, 12.18], [0.576, 0.307, 20.474], [0.751, 9.593, 16.764], [5.837, 9.402, 20.953], [6.093, 8.367, 17.336], [7.587, 6.647, 15.391], [10.196, 1.858, 13.698], [4.136, 6.481, 19.133], [2.166, 8.516, 13.946], [4.183, 6.834, 12.041], [3.697, 2.65, 14.467], [6.037, 1.32, 13.525], [4.439, 7.207, 13.455], [4.096, 4.561, 16.291], [5.785, 2.999, 17.938], [6.561, 5.774, 16.309], [4.94, 1.668, 14.658], [9.237, 9.555, 14.882], [6.82, 0.044, 13.947], [1.802, 9.993, 14.533], [3.432, 9.383, 12.216]]}, "run_times": ["melt and quench of 2 cells with the learned potential PET-MAD, 64 runs (160 atoms): 2,552 to 5,423 s each on 4 vCPUs (AMD EPYC, Intel Xeon).", "r²SCAN relaxation, 127 runs (160 atoms): 100 to 763 s each on 16 vCPUs (AMD EPYC, Intel Xeon).", "HSE06 single point, 4 runs (160 atoms): 381 to 795 s each on 16 vCPUs (AMD EPYC, Intel Xeon)."]}